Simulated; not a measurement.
{"formula": "BaYb2NiO5", "space_group": "Immm", "property": "a calculation that gave no result", "of": {"calculation": "harmonic phonons", "settings": {"functional": "r2SCAN+U", "listed": true}}, "method": {"name": "harmonic phonons, for the crystal as relaxed in r²SCAN+U (U = 2.4 eV on Ni)", "program": "dft"}, "notes": ["The remaining notes are on the crystal's structure and ground state.", "A real form can lie above another if it is made at high pressure or temperature. DFT can also misrank two forms, as r²SCAN puts rutile above anatase, and hcp Co above bcc.", "r²SCAN binds trivalent Yb too weakly, by about 0.6 eV for each Yb atom beyond its usual error, and divalent YbCl₂ by 0.4, in our tests against measurement. It also puts Yb's filled 4f levels too high, which narrows the gap of a compound of divalent Yb or closes it.", "Beside the open 4f shell of trivalent Ce, Eu or Yb, the gap in r²SCAN+U usually opens at the 4f levels, and was 4 to 8 times too narrow in our tests on five oxides.", "r²SCAN+U can choose the wrong magnetic order, or give one to a crystal that really has none."], "structure": {"cell": {"a": 3.748, "b": 5.688, "c": 11.195}, "sites": [["Ba", "2a", 0, 0, 0], ["Yb", "4j", 0.5, 0, 0.2968], ["Ni", "2c", 0.5, 0.5, 0], ["O", "2d", 0.5, 0, 0.5], ["O", "8l", 0, 0.2394, 0.3496]], "relaxed_in": "r²SCAN+U (U = 2.4 eV on Ni)", "starting_structure": "a measured one from the Crystallography Open Database"}, "ground_state": {"method": "r²SCAN+U", "program": "dft", "energy_above_hull_meV_per_atom": 21, "magnetic_order": "antiferromagnetic"}, "notes_on_the_results": {"notes": ["It was stopped before it finished.", "The remaining notes are on the crystal's structure and ground state.", "Another structure of this formula, a measured one (COD 1006038) in space group Pnma, lies 21 meV per atom below the crystal."]}, "run_times": {"this_calculation": ["r²SCAN+U single point, with its SCF unconverged, 248 runs (spin-polarised): from 11 min (18 atoms, 288 k-points) to 3.0 h (36 atoms, 144 k-points) on 16 vCPUs (AMD EPYC), summing to 255 h.", "r²SCAN+U single point (18 atoms, 288 k-points, spin-polarised): 7.0 min on 16 vCPUs (AMD EPYC).", "r²SCAN+U single point, 14 runs (18 atoms, 288 k-points, spin-polarised): 11 to 36 min each on 32 vCPUs, summing to 4.4 h.", "PBEsol+U single point, with its SCF unconverged (18 atoms, 48 k-points, spin-polarised): 3.6 min on 4 vCPUs (AMD EPYC).", "PBEsol+U single point (18 atoms, 48 k-points, spin-polarised): 83 s on 16 vCPUs (AMD EPYC).", "Together these used 4216 vCPU-hours."]}}